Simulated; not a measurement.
{"property": "core-level binding energies and their shifts (XPS)", "surface": "bare RuAl(110)", "species": "SnCl4 (tin tetrachloride), after a reaction on the surface. It is split into Cl2Sn (bonded to the surface's Ru) and 2 × Cl (bonded to the surface's Al and Ru). Within the adsorbate 2 Sn–Cl bonds opened.", "structure_from": "r²SCAN+rVV10 in our DFT code relaxed it, after a search with a learned potential. That search was for the whole adsorbate and met this product on the way, so other products may lie lower, and the barrier to it wasn't calculated. In that functional it lies at -4.70 eV from the clean slab and the free adsorbate.", "series": ["Core levels of the products of the adsorption of the compounds MCl4 on bare RuAl(110), changing the central atom M", "Core levels of the products of the adsorption of SnCl4 on bare silicides and aluminides, changing the compound"], "slab": "The slab was cut from the bulk crystal, with 4 atomic layers. The lowest 2 are held at the bulk's places. Here its cell has 32 Ru, 32 Al, Sn and 4 Cl in all, on 1.00 nm², which makes 1.00 of the added species per nm².", "definition": "A binding energy is the energy that takes one electron out of that atom's core shell, with the other electrons relaxed and the nuclei held, as in the main line of an X-ray photoelectron spectrum (XPS). It counts from the Fermi level. For a shift from a gas, the clean face's work function is added. A shift is this line less the other, so that a positive one is a higher binding energy. Its initial-state part is the change in the depth of the shell's Kohn–Sham level without a hole, and its final-state part is the rest, which is negative where the hole is better screened. Satellites, multiplets and vibrations are left out.", "method": "Plane-wave PAW DFT in VASP 6.6.1, in r²SCAN, RPBE and PBEsol, all on that one structure, with a cutoff of 450 eV, real-space projectors, Gaussian smearing of 0.15 eV, a Γ-centred 3×3 mesh, and the Coulomb kernel cut off across the vacuum. The PAW files are Ru, Al_GW, Sn_d and Cl_GW. Each energy is the difference of two self-consistent total energies, with and without the hole (ΔSCF). The hole is spherical and has no spin, and the rest of the core is frozen. The runs have no spin. The electron goes to the Fermi level. Our own classical correction, for a charge and its mirror image with the calculated dipole, takes out the repulsion of the hole's periodic images. Charges are Bader's, from critic2, and count the hole's own. They're only a rough guide to a shift, since a hole makes its atom's basin swell, and the border between two atoms of one element moves easily. So a species' gain of Bader electrons overstates what the hole draws from the slab, most of all where its atom is bonded to the surface. A bond here is a distance within about 0.4 Å of the sum of two covalent radii.", "scale": "The calculation gives only differences, so each functional is made to match one measured line of each element, which no shift depends on: Sn 3d5/2 at 484.9 eV from the Fermi level in white tin (as given by the X-Ray Data Booklet); Cl 2p3/2 at 207.39 eV in HCl gas (as given by Beach, 1985); Ru 3d5/2 at 280 eV from the Fermi level in ruthenium (as given by the X-Ray Data Booklet); Al 2p3/2 at 72.7 eV from the Fermi level in aluminium (as given by Preobrajenski et al., 2021).", "known_errors": "Our lab check was on faces of metals, clean and with atoms or small molecules. r²SCAN missed 19 measured shifts of the substrate's own top atoms by 0.07 eV on average, or 20% of their mean size (RPBE by 0.06 eV and PBEsol by 0.06 eV), and by 0.1 at most, and had the right sign in 15 of the 15 of 0.2 eV or more. It missed 34 binding energies by 0.20 eV on average, or 0.05% (RPBE by 0.26 eV and PBEsol by 0.27 eV), and by 0.7 at most. In a change of those from one species or surface to another it missed by 0.29 eV, or 23% of the changes' mean size. That met our own marks. It had no case like this one, with such a species on this sort of substrate, so these values' errors may be larger. The scale of Sn, Ru and Al is set in a metallic crystal, and carries over to other materials less well. On such scales r²SCAN's binding energies of gases were off from measurements by -0.1 to +0.1 eV for Sn, -1.2 to -0.3 eV for Ti, -1.1 to -0.3 eV for Cr, +0.3 to +0.4 eV for Fe and +0.2 to +0.9 eV for Co (at most 0.3%), and no other element was tested. A distance between such a line and another element's has that error too, and shifts between like compounds should be surer. On the molecules by which we chose the PAW files, r²SCAN's shifts differed on average from those of all-electron PySCF, whose whole core relaxes, by 0.03 eV for Sn (1%; 5 molecules; 0.17 eV in the final-state part alone), 0.09 eV for Cl (3%; 7 molecules; 0.03 eV in the final-state part alone), 0.34 eV for Ru (5%; 3 molecules; 0.07 eV in the final-state part alone) and 0.15 eV for Al (6%; 6 molecules; 0.09 eV in the final-state part alone). In tests on Al, Cu or Ru, a line moved by 0.02 eV on average and 0.07 at most with the holes twice as far apart, at the same coverage (6 holes, in PBEsol); by 0.01 eV on average and 0.02 at most with a finer k-mesh (6 holes, in PBEsol); by 0.04 eV on average and 0.14 at most with a cutoff of 600 eV and exact projectors (6 holes, in r²SCAN). At the top of a tall species the holes' distance moved one by 0.11 eV. No thicker slab of a metal was tested. No shift of a surface species from a free molecule was checked against measurements, and such a one also has the error of the face's vacuum level. The lines are for this coverage, and include the field of the species in the other cells. In three PBEsol tests outside metals, a quarter of the coverage moved a line by 0.14 to 0.37 eV, or 14 to 27% of the species' change to the vacuum level. A line also depends on its structure: bonds 0.02 Å shorter moved one molecule's Hf 4f by 0.22 eV.", "substrate": {"about": "Its own lines are of a hole in a supercell of 128 atoms of the bulk crystal, at the slab's calculated lattice. The scales' crystals have lattices of their own, so even a pure metal's line can differ a little from the one that sets its scale.", "binding_energy_eV": {"Ru 3d5/2": {"r²SCAN": 278.67, "RPBE": 278.71, "PBEsol": 278.68}, "Al 2p3/2": {"r²SCAN": 71.62, "RPBE": 71.71, "PBEsol": 71.67}}, "clean_face's_work_function_eV": {"r²SCAN": 4.75, "RPBE": 4.58, "PBEsol": 4.8}, "work_function_with_the_species_in_r²SCAN_eV": 5.23}, "lines": [{"line": "Sn 3d5/2", "atom": "Sn1", "which_is": "Sn in Cl2Sn, bonded to 2 Cl, and to Ru of the surface", "atoms_like_it_with_itself": 1, "bond_lengths_ang": {"Cl": [2.36, 2.52], "surface Ru": [2.5]}, "height_over_the_clean_face's_outermost_heavy_atom_ang": 2.4, "binding_energy_eV": {"r²SCAN": 485.59, "RPBE": 485.54, "PBEsol": 485.53}, "shifts": [{"from": "free SnCl4's Sn bonded to 4 Cl", "eV": {"r²SCAN": -4.66, "RPBE": -4.55, "PBEsol": -4.39}, "initial-state_part_in_r²SCAN_eV": -1.59, "final-state_part_in_r²SCAN_eV": -3.07}], "in_r²SCAN": {"bader_charge_without_and_with_the_hole_e": [1.05, 0.97], "species'_gain_of_bader_electrons_with_the_hole": 1.01, "correction_for_the_hole's_images_already_included_eV": 0.0}}, {"line": "Cl 2p3/2", "atom": "Cl2", "which_is": "Cl, bonded to Al and 2 Ru of the surface", "atoms_like_it_with_itself": 2, "bond_lengths_ang": {"surface Al": [2.4], "surface Ru": [2.47, 2.49]}, "height_over_the_clean_face's_outermost_heavy_atom_ang": 1.9, "binding_energy_eV": {"r²SCAN": 198.85, "RPBE": 198.9, "PBEsol": 198.97}, "shifts": [{"from": "free SnCl4's Cl bonded to Sn", "eV": {"r²SCAN": -2.68, "RPBE": -2.68, "PBEsol": -2.5}, "initial-state_part_in_r²SCAN_eV": 0.17, "final-state_part_in_r²SCAN_eV": -2.85}], "in_r²SCAN": {"bader_charge_without_and_with_the_hole_e": [-0.64, -0.11], "species'_gain_of_bader_electrons_with_the_hole": 0.59, "correction_for_the_hole's_images_already_included_eV": 0.0}}, {"line": "Cl 2p3/2", "atom": "Cl3", "which_is": "Cl in Cl2Sn, bonded to Sn, and to Ru of the surface", "atoms_like_it_with_itself": 1, "bond_lengths_ang": {"Sn": [2.52], "surface Ru": [2.48]}, "height_over_the_clean_face's_outermost_heavy_atom_ang": 2.6, "binding_energy_eV": {"r²SCAN": 198.31, "RPBE": 198.38, "PBEsol": 198.43}, "shifts": [{"from": "free SnCl4's Cl bonded to Sn", "eV": {"r²SCAN": -3.22, "RPBE": -3.21, "PBEsol": -3.04}, "initial-state_part_in_r²SCAN_eV": -0.5, "final-state_part_in_r²SCAN_eV": -2.72}], "in_r²SCAN": {"bader_charge_without_and_with_the_hole_e": [-0.56, -0.03], "species'_gain_of_bader_electrons_with_the_hole": 0.67, "correction_for_the_hole's_images_already_included_eV": -0.01}}, {"line": "Cl 2p3/2", "atom": "Cl4", "which_is": "Cl in Cl2Sn, bonded to Sn", "atoms_like_it_with_itself": 1, "bond_lengths_ang": {"Sn": [2.36]}, "height_over_the_clean_face's_outermost_heavy_atom_ang": 4.2, "doubt": "The hole draws much of an electron from the slab, although it lies over 4 Å above the surface. That state may be weak in a spectrum, whose main line would then lie higher.", "binding_energy_eV": {"r²SCAN": 197.99, "RPBE": 198.05, "PBEsol": 198.07}, "shifts": [{"from": "free SnCl4's Cl bonded to Sn", "eV": {"r²SCAN": -3.54, "RPBE": -3.53, "PBEsol": -3.4}, "initial-state_part_in_r²SCAN_eV": -1.17, "final-state_part_in_r²SCAN_eV": -2.37}], "in_r²SCAN": {"bader_charge_without_and_with_the_hole_e": [-0.56, 0.03], "species'_gain_of_bader_electrons_with_the_hole": 0.76, "correction_for_the_hole's_images_already_included_eV": -0.09}}, {"line": "Ru 3d5/2", "atom": "Ru5", "which_is": "surface Ru bonded to 6 Al and 4 Ru, and to 2 Cl of the species", "atoms_like_it_with_itself": 1, "bond_lengths_ang": {"Al": [2.62, 2.63, 2.64, 2.65, 2.69, 2.69], "Ru": [2.91, 2.96, 3.09, 3.1], "species Cl": [2.48, 2.49]}, "height_over_the_clean_face's_outermost_heavy_atom_ang": 0.2, "binding_energy_eV": {"r²SCAN": 278.87, "RPBE": 278.89, "PBEsol": 278.89}, "shifts": [{"from": "the substrate's own line", "eV": {"r²SCAN": 0.21, "RPBE": 0.19, "PBEsol": 0.2}, "initial-state_part_in_r²SCAN_eV": 0.38, "final-state_part_in_r²SCAN_eV": -0.17}], "in_r²SCAN": {"bader_charge_without_and_with_the_hole_e": [-1.17, -1.09], "correction_for_the_hole's_images_already_included_eV": 0.0}}, {"line": "Al 2p3/2", "atom": "Al6", "which_is": "surface Al bonded to 6 Ru and 4 Al, and to Cl of the species", "atoms_like_it_with_itself": 2, "bond_lengths_ang": {"Ru": [2.51, 2.54, 2.56, 2.57, 2.64, 2.66], "Al": [2.93, 2.95, 2.96, 2.99], "species Cl": [2.4]}, "height_over_the_clean_face's_outermost_heavy_atom_ang": 0.0, "binding_energy_eV": {"r²SCAN": 72.32, "RPBE": 72.38, "PBEsol": 72.35}, "shifts": [{"from": "the substrate's own line", "eV": {"r²SCAN": 0.7, "RPBE": 0.68, "PBEsol": 0.68}, "initial-state_part_in_r²SCAN_eV": 0.8, "final-state_part_in_r²SCAN_eV": -0.1}], "in_r²SCAN": {"bader_charge_without_and_with_the_hole_e": [1.93, 0.6], "correction_for_the_hole's_images_already_included_eV": 0.0}}, {"line": "Ru 3d5/2", "atom": "Ru7", "which_is": "surface Ru bonded to 6 Al and 4 Ru, and to Cl of the species", "atoms_like_it_with_itself": 3, "bond_lengths_ang": {"Al": [2.52, 2.56, 2.56, 2.6, 2.62, 2.66], "Ru": [2.96, 2.96, 2.99, 3.03], "species Cl": [2.46]}, "height_over_the_clean_face's_outermost_heavy_atom_ang": 0.0, "binding_energy_eV": {"r²SCAN": 278.64, "RPBE": 278.68, "PBEsol": 278.67}, "shifts": [{"from": "the substrate's own line", "eV": {"r²SCAN": -0.03, "RPBE": -0.03, "PBEsol": -0.01}, "initial-state_part_in_r²SCAN_eV": 0.1, "final-state_part_in_r²SCAN_eV": -0.13}], "in_r²SCAN": {"bader_charge_without_and_with_the_hole_e": [-1.55, -1.42], "range_of_the_like_atoms'_initial-state_shifts_from_this_one_eV": [-0.02, 0.09], "correction_for_the_hole's_images_already_included_eV": 0.0}}, {"line": "Ru 3d5/2", "atom": "Ru8", "which_is": "surface Ru bonded to 6 Al and 4 Ru, and to Sn of the species", "atoms_like_it_with_itself": 1, "bond_lengths_ang": {"Al": [2.51, 2.54, 2.59, 2.59, 2.6, 2.61], "Ru": [2.92, 2.99, 3.0, 3.06], "species Sn": [2.5]}, "height_over_the_clean_face's_outermost_heavy_atom_ang": 0.0, "binding_energy_eV": {"r²SCAN": 278.82, "RPBE": 278.84, "PBEsol": 278.82}, "shifts": [{"from": "the substrate's own line", "eV": {"r²SCAN": 0.15, "RPBE": 0.13, "PBEsol": 0.13}, "initial-state_part_in_r²SCAN_eV": 0.13, "final-state_part_in_r²SCAN_eV": 0.02}], "in_r²SCAN": {"bader_charge_without_and_with_the_hole_e": [-2.07, -1.89], "correction_for_the_hole's_images_already_included_eV": 0.0}}], "agreement_of_the_functionals": {"shifts_whose_sign_they_agree_on": 7, "shifts_whose_sign_they_disagree_on": 0, "other_shifts_within_0.1_eV_of_zero_in_one_or_more": 1, "their_mean_span": "0.11 eV, or 6% of the shifts' mean size"}, "clean_face's_top_atoms'_binding_energies_in_r²SCAN_eV": ["Ru bonded to 6 Al and 4 Ru, 0.0 Å deep: 278.53", "Al bonded to 6 Ru and 4 Al, 0.0 Å deep: 71.71", "Al bonded to 8 Ru and 6 Al, 2.1 Å deep: 71.68", "Ru bonded to 8 Al and 6 Ru, 2.1 Å deep: 278.81"], "structure": {"about": "In Å, with z along the outward normal. The atoms with lines are numbered, and the rest of the species and the slab's nearest atoms follow.", "cell_ang": [[11.907, 0.0, 0.0], [-5.954, 8.42, 0.0], [0.0, 0.0, 21.0]], "atoms": ["Sn1 0.00 0.00 0.00", "Cl2 -0.71 3.62 -0.48", "Cl3 -2.46 0.52 0.15", "Cl4 -0.05 -1.48 1.84", "Ru5 3.66 -3.98 -2.23", "Al6 2.17 -1.82 -2.42", "Ru7 0.70 -4.05 -2.37", "Ru8 0.71 0.22 -2.38", "Cl 2.05 -3.24 -0.48", "Al -0.82 2.25 -2.45", "Ru 0.61 4.49 -2.38", "Ru -2.35 0.18 -2.30", "Al -0.80 -6.07 -2.40", "Ru 3.63 -1.88 -4.50", "Ru 0.68 -1.89 -4.50", "Al 2.17 -4.00 -4.47", "Al 2.18 -6.13 -2.48", "Ru 3.63 0.30 -2.44", "Al 2.16 0.23 -4.54", "Al 2.12 2.40 -2.42", "Al -0.82 0.21 -4.48", "Al -0.79 -1.91 -2.45", "Al -0.81 -3.99 -4.51", "Al 5.10 -1.80 -2.45", "Al 5.12 -3.97 -4.48", "Ru 0.67 -6.10 -4.51", "Ru -2.29 -3.99 -2.43", "Ru 0.67 2.34 -4.51", "Ru 3.66 -6.10 -4.50"]}, "run_times": ["the ground state of a slab in VASP, in PBEsol and then RPBE and then r²SCAN (69 atoms): 928 s on 16 vCPUs (Intel Xeon).", "a core hole of a slab in VASP, in PBEsol and then RPBE and then r²SCAN, 8 runs (69 atoms): 937 to 1,510 s each on 16 vCPUs (AMD EPYC, Intel Xeon)."]}